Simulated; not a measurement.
{"formula": "BeGeAs2", "space_group": "I-42d", "property": "point defect", "of": {"defect": "Be on Ge's site"}, "method": {"name": "r²SCAN supercell at one k-point, searched from several starting structures in PBEsol, corrected for its size, and set against HSE06's band edges", "program": "VASP 6.6.1, with our DFT code for the band edges and the permittivity, and pydefect 0.10.1 for the correction", "known_error": "This sort of defect wasn't checked systematically, but donors' levels deeper than 0.1 eV were 0.4 eV from measured ones on average, and anion vacancies' 0.6 eV; formation energies were 0.5 eV off for Schottky and Frenkel pairs, nearly all in halides, and a like calculation of neutral oxygen vacancies was 0.8 eV off."}, "notes": ["Charges from 0 to −2 were calculated, in a supercell of 48 atoms whose images lie 10.1 Å apart. There, at one mean-value k-point, away from Γ, VASP relaxed six defect structures with PBEsol, and then, with r²SCAN, the best at each charge that the defect held. A relaxation stops, often at its first step in the second functional, once it is predicted to gain under 4 meV more in the first or 8 meV in the second, and that gain is counted. One that runs out of steps may have up to 50 meV left. The size correction (after Kumagai and Oba) uses a static permittivity of 12.1 to 12.3 by axis.", "Only the nearest neighbours are listed, so longer bonds may be left out."], "structure": {"cell": {"a": 5.4, "c": 10.849}, "sites": [["Be", "4a", 0, 0, 0], ["Ge", "4b", 0, 0, 0.5], ["As", "8d", 0.2217, 0.25, 0.125]], "relaxed_in": "r²SCAN", "starting_structure": "a calculated one from the Materials Project"}, "values": {"host_band_gap_eV": 1.3, "stable_charges": [0, -1, -2], "further_charges_may_be_stable": true, "transition_levels": [{"charges": "0/-1", "above_valence_band_eV": 0.04, "below_conduction_band_eV": 1.26, "kind": "shallow acceptor"}, {"charges": "-1/-2", "above_valence_band_eV": 0.14, "below_conduction_band_eV": 1.16, "kind": "shallow acceptor"}], "formation_energy_with_fermi_level_at_valence_band_top_eV": {"0": 1.27, "-1": 1.31, "-2": 1.45}, "formation_energy_with_fermi_level_in_mid_gap_eV": 0.15, "growth_for_these_energies": {"favours_the_defect": "most", "chemical_potentials_from_elements_at_0_K_eV": {"Be": -0.1, "Ge": -0.26}, "in_equilibrium_with": ["solid BeAs₂ (structure by analogy)", "solid Be₃As₂ from our own calculations"]}, "opposite_growth": {"chemical_potentials_from_elements_at_0_K_eV": {"Be": -0.73, "Ge": 0.0}, "in_equilibrium_with": ["solid GeAs from the Materials Project"], "adds_to_formation_energy_eV": 0.9}}, "ground_state": {"method": "r²SCAN", "program": "our DFT code", "energy_above_hull_meV_per_atom": 0, "magnetic_order": "none"}, "notes_on_the_results": {"notes": ["Aligned by the mean electrostatic potential, HSE06's valence-band top lies 0.19 eV below r²SCAN's, and its conduction-band bottom 0.18 eV above r²SCAN's, whose gap is 0.92 eV with the supercell's settings. Unless it is said below, a deep level stays put while those edges move, so its depth changes by that edge's shift.", "The level (0/−1) is shallow: no deeper state of its hole was found by a search that began in PBEsol, and a hydrogen-like model with a calculated band mass of 0.39 free-electron masses binds it by roughly 0.035 eV. The level (−1/−2) is shallow: no deeper state of its hole was found by a search that began in PBEsol, and a hydrogen-like model with a calculated band mass of 0.39 free-electron masses binds it by roughly 0.14 eV.", "At a charge of −2, it has 4 As at 2.27 Å, where Ge had 4 As at 2.43 Å.", "No run was made at a positive charge, since the search stops where PBEsol shows no level of the defect's own for more holes, so such a state isn't ruled out.", "With the Fermi level less than 0.57 eV below the conduction-band bottom its energy is below zero, so it would form until it had pushed the Fermi level back.", "The remaining notes are on the crystal's structure and ground state.", "At its size, the gap in r²SCAN is typically 20 to 40% too narrow, by our tests, and can be under half the real one."]}, "run_times": {"this_property": ["Our DFT code, r²SCAN single point (8 atoms, 75 k-points): 8 s on 4 vCPUs (AMD EPYC).", "Our DFT code, HSE06 single point with band energies (8 atoms, 5×5×5 k-mesh, bands at 4 k-points): 63 s on 16 vCPUs (AMD EPYC).", "Our DFT code, r²SCAN single point with band energies (8 atoms, 147 k-points, bands at 4 k-points): 8 s on 4 vCPUs (AMD EPYC).", "Our DFT code, r²SCAN DFPT Γ-point phonons, permittivity and Born charges with their ground state (8 atoms, 147 k-points, 8×8×8 k-mesh for the density and further k-points of its own for the field's response): 3.5 min on 4 vCPUs (Intel Xeon 6975P-C).", "pydefect, finite-size charge corrections, 5 runs: 2 s each on 4 vCPUs (Intel Xeon), summing to 10 s.", "Its runs, timed or not, include those on the perfect crystal, and any on an element, but not those behind its hull of competing phases."]}}